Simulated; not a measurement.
{"material": "amorphous Lu₂O₃ on monolayer WSe₂", "family": "amorphous insulators on monolayer channels", "design": {"channel": "WSe2", "host": "Lu", "guest": null, "share": 0.2, "nitrogen": 0}, "what": "one periodic stack of amorphous Lu₂O₃ and monolayer WSe₂, with two interfaces", "formula": "Lu48W12H8O76Se24", "method": "A stack is periodic, with one perfect trigonal prismatic sheet of 12 formula units between the two faces of a film of the insulator. The film was melted and quenched alone by the learned potential PET-MAD, with every mass set to 25 u, and four hydrogens on each face, which extra anions balance (two H₂O in an oxide). Restraints kept it within 21 Å, the anions apart, and each hydrogen on an anion near its face. That potential, with D3's dispersion, laid the sheet on the film and set the stack's height. Then r²SCAN+rVV10 relaxed its atoms for up to about eight steps at Γ, and r²SCAN at one other k-point lined up the sheet and the film's middle by the potentials at their atoms. The insulator's edges are medians over 6 cells of the glass alone, which PET-MAD quenched and r²SCAN relaxed. They are from PBE0 with 1/ε∞ of exact exchange, in one snapshot of PET-MAD's zero-point and 300 K vibrations. The sheet is cut from the 2H crystal, as r²SCAN+rVV10 relaxes that. Its edges are the free sheet's in HSE06, each moved as spin–orbit coupling moves r²SCAN's. The code is our DFT code, but for the crystal, the spin–orbit shifts and the glass's ε∞, which are VASP's.", "check_against_measurements": {"summary": "This method failed its check, against 20 barriers for holes by photoemission on MoS₂ and WS₂ of one or more layers. A change of insulator was 1.31 eV off (root mean square), where 0.5 was allowed and predicting no change gives 1.28. The values were 1.0 eV off, and the worst, one each of TiO₂ and ZnO, 2.5 eV. Three changes of channel on silica were 0.95 eV off, against 0.57. Six conduction edges by internal photoemission were from 0.4 eV too low to 1.4 eV too high. These figures are from before hydrogen was tethered to the anions in the melt. The channel's gap, which the barrier for electrons subtracts, is unchecked, as are the density, the permittivity and the bonds.", "properties": {}}, "caveats": ["The barriers rest on the dipoles of the film's faces, which the potential and the assumed amount of hydrogen set, and the standard errors leave that out. The potential feels no long-range field, and nothing keeps a film unpolarised. So a stack's barriers are for the film's middle, between faces whose own can differ by 2 eV. An insulator that is grown on a sheet may meet it quite differently, and its screening of the sheet's gap isn't included.", "A stack has a gap if r²SCAN gives it over 0.3 eV at its one k-point. The others are averaged in, and the mean is unsound if they are the majority.", "By our own rule, a cell is partly crystallised if its cations' strongest Bragg peak is over half a perfect crystal's. Glassy ones have 0.15 to 0.4 of it, and some lie between.", "The hybrid's gaps of these glasses can miss those of real films by about 2 eV either way. Silica's is 9.9 eV against a measured 8.9 (Afanas'ev and Stesmans, 2000).", "The quick quench leaves defects in some films, such as molecules of water, or silicon with under four anions."], "this_stack": {"electron_barrier_ev": 2.676, "hole_barrier_ev": 1.055, "r2scan_gap_at_one_k_point_ev": 1.602}, "mean_of_all_stacks": {"electron_barrier_ev": 2.285, "hole_barrier_ev": 1.447, "percent_with_a_gap": 100.0}, "partly_crystallised": false, "strongest_bragg_peak_of_the_cations": 0.204, "closest_pair_across_without_hydrogen": {"atoms": "Se–O", "angstrom": 3.03}, "hydrogens_on_no_anion": 0, "oxygens_with_two_or_more_hydrogens": 0, "quench_ps": 14.7, "structure_from_learned_potential": {"lattice_angstrom": [[11.424, 0.0, 0.0], [-5.712, 9.894, 0.0], [0.0, 0.0, 24.626]], "sites_fractional": [["W", 0.167, 0.6773, 0.0607], ["Se", 0.8328, 0.3438, 0.9928], ["Se", 0.8334, 0.3451, 0.1276], ["W", 0.3334, 0.0106, 0.0599], ["Se", 0.0006, 0.6774, 0.9922], ["Se", 0.0006, 0.6822, 0.1258], ["W", 0.166, 0.1799, 0.0588], ["Se", 0.8301, 0.8431, 0.9917], ["Se", 0.8336, 0.8445, 0.1277], ["W", 0.3334, 0.5113, 0.0608], ["Se", 0.9974, 0.1762, 0.9923], ["Se", 0.9997, 0.1772, 0.1276], ["W", 0.5022, 0.8442, 0.0622], ["Se", 0.1668, 0.5112, 0.9932], ["Se", 0.1653, 0.5099, 0.1281], ["W", 0.4997, 0.3454, 0.0598], ["Se", 0.1675, 0.0121, 0.9917], ["Se", 0.1645, 0.0128, 0.1241], ["W", 0.666, 0.6775, 0.0608], ["Se", 0.3339, 0.3463, 0.9919], ["Se", 0.3322, 0.3433, 0.1274], ["W", 0.8319, 0.0098, 0.0603], ["Se", 0.5001, 0.6781, 0.9936], ["Se", 0.4995, 0.6763, 0.1297], ["W", 0.6671, 0.1766, 0.0608], ["Se", 0.3366, 0.8429, 0.9951], ["Se", 0.3327, 0.8449, 0.1288], ["W", 0.8326, 0.5114, 0.06], ["Se", 0.5013, 0.1769, 0.9932], ["Se", 0.4985, 0.1781, 0.1264], ["W", 0.9976, 0.8451, 0.0584], ["Se", 0.6666, 0.5116, 0.9925], ["Se", 0.6661, 0.5102, 0.128], ["W", 0.9994, 0.3436, 0.0603], ["Se", 0.6655, 0.0095, 0.9932], ["Se", 0.6682, 0.0121, 0.1293], ["Lu", 0.4819, 0.9849, 0.6388], ["Lu", 0.5326, 0.0351, 0.4033], ["O", 0.254, 0.5384, 0.6703], ["Lu", 0.9218, 0.1254, 0.4582], ["Lu", 0.1506, 0.7888, 0.7179], ["O", 0.5557, 0.7365, 0.478], ["Lu", 0.2025, 0.7943, 0.5257], ["Lu", 0.9461, 0.9222, 0.703], ["O", 0.0597, 0.3329, 0.7651], ["Lu", 0.5701, 0.3471, 0.416], ["O", 0.5865, 0.7776, 0.7182], ["Lu", 0.8411, 0.6127, 0.606], ["Lu", 0.0567, 0.5066, 0.6356], ["Lu", 0.9593, 0.8606, 0.4956], ["O", 0.2309, 0.8783, 0.8846], ["Lu", 0.4203, 0.1101, 0.524], ["O", 0.3495, 0.8425, 0.696], ["O", 0.9675, 0.7881, 0.7572], ["O", 0.4096, 0.2133, 0.8738], ["O", 0.0733, 0.7798, 0.4452], ["O", 0.7572, 0.9819, 0.573], ["O", 0.8156, 0.7863, 0.4116], ["O", 0.3172, 0.9482, 0.5868], ["Lu", 0.0204, 0.4736, 0.814], ["Lu", 0.8314, 0.1273, 0.3009], ["O", 0.8404, 0.3797, 0.7573], ["O", 0.8437, 0.9431, 0.2813], ["O", 0.8014, 0.1264, 0.8227], ["O", 0.4014, 0.3463, 0.7011], ["O", 0.6961, 0.49, 0.3436], ["O", 0.5785, 0.7182, 0.3118], ["Lu", 0.2364, 0.38, 0.722], ["O", 0.6893, 0.4586, 0.6732], ["O", 0.6357, 0.4962, 0.7778], ["O", 0.5459, 0.2029, 0.355], ["Lu", 0.6446, 0.8194, 0.4005], ["O", 0.4013, 0.9332, 0.4786], ["O", 0.6255, 0.9829, 0.3349], ["Lu", 0.3554, 0.1157, 0.3036], ["Lu", 0.4967, 0.3555, 0.6228], ["O", 0.6359, 0.4283, 0.5574], ["O", 0.3118, 0.4747, 0.3568], ["O", 0.4216, 0.7649, 0.3875], ["O", 0.9995, 0.9768, 0.8564], ["Lu", 0.3718, 0.7077, 0.7489], ["Lu", 0.5858, 0.9343, 0.5212], ["O", 0.3888, 0.4845, 0.5162], ["Lu", 0.9628, 0.9418, 0.3515], ["O", 0.7898, 0.7418, 0.6667], ["Lu", 0.2017, 0.7283, 0.3915], ["O", 0.0228, 0.0759, 0.6419], ["O", 0.8832, 0.038, 0.7487], ["O", 0.8206, 0.3062, 0.292], ["O", 0.189, 0.6242, 0.5701], ["O", 0.0574, 0.3402, 0.8704], ["O", 0.1678, 0.6382, 0.7706], ["Lu", 0.0483, 0.8312, 0.8381], ["O", 0.924, 0.1164, 0.3716], ["O", 0.1435, 0.3657, 0.5674], ["O", 0.6586, 0.0957, 0.7108], ["O", 0.9413, 0.6046, 0.8316], ["O", 0.3631, 0.2226, 0.4537], ["O", 0.478, 0.1949, 0.7785], ["O", 0.008, 0.7866, 0.331], ["O", 0.2119, 0.6239, 0.4624], ["O", 0.8866, 0.2571, 0.5092], ["Lu", 0.6115, 0.571, 0.5005], ["Lu", 0.0694, 0.4531, 0.5101], ["O", 0.9612, 0.5641, 0.2406], ["O", 0.1287, 0.3246, 0.448], ["O", 0.7495, 0.4937, 0.4595], ["Lu", 0.9442, 0.1644, 0.5888], ["O", 0.49, 0.8011, 0.5918], ["Lu", 0.3483, 0.5806, 0.5898], ["Lu", 0.3619, 0.5697, 0.4377], ["Lu", 0.1017, 0.7669, 0.2645], ["O", 0.2321, 0.9488, 0.7826], ["Lu", 0.235, 0.271, 0.5119], ["Lu", 0.8422, 0.574, 0.7533], ["O", 0.1838, 0.1078, 0.3453], ["O", 0.7679, 0.7266, 0.5476], ["O", 0.6982, 0.0023, 0.4453], ["O", 0.0348, 0.0167, 0.4325], ["Lu", 0.5065, 0.5129, 0.3293], ["Lu", 0.3962, 0.0148, 0.833], ["O", 0.2214, 0.2161, 0.7788], ["O", 0.9826, 0.6222, 0.6743], ["Lu", 0.633, 0.2757, 0.7206], ["Lu", 0.2202, 0.0214, 0.4233], ["Lu", 0.5746, 0.5805, 0.7113], ["Lu", 0.739, 0.323, 0.5256], ["Lu", 0.455, 0.803, 0.305], ["O", 0.4752, 0.8869, 0.8066], ["Lu", 0.6755, 0.7905, 0.6105], ["O", 0.3266, 0.2114, 0.5756], ["Lu", 0.8774, 0.223, 0.7247], ["O", 0.0253, 0.082, 0.5292], ["O", 0.5295, 0.5223, 0.4163], ["Lu", 0.1504, 0.0099, 0.595], ["Lu", 0.0202, 0.1493, 0.822], ["Lu", 0.024, 0.4616, 0.2995], ["O", 0.5202, 0.5666, 0.6239], ["O", 0.15, 0.9584, 0.679], ["O", 0.4705, 0.165, 0.6647], ["O", 0.454, 0.3293, 0.2864], ["O", 0.9317, 0.2969, 0.6482], ["O", 0.5947, 0.2034, 0.4628], ["O", 0.0105, 0.5476, 0.3722], ["O", 0.5206, 0.116, 0.2533], ["Lu", 0.8731, 0.6224, 0.3925], ["Lu", 0.1496, 0.2745, 0.3612], ["Lu", 0.6506, 0.3285, 0.2883], ["O", 0.2204, 0.9729, 0.2425], ["O", 0.0235, 0.7941, 0.5687], ["O", 0.5958, 0.1201, 0.5654], ["Lu", 0.3041, 0.1209, 0.7238], ["O", 0.2276, 0.7019, 0.2977], ["Lu", 0.4365, 0.3534, 0.8074], ["O", 0.3227, 0.9526, 0.3662], ["O", 0.0502, 0.2946, 0.294], ["O", 0.9204, 0.4866, 0.5654], ["O", 0.3951, 0.5237, 0.7704], ["Lu", 0.6618, 0.9554, 0.7675], ["O", 0.1965, 0.9901, 0.508], ["H", 0.9207, 0.5194, 0.2069], ["H", 0.5029, 0.1037, 0.215], ["H", 0.7574, 0.8595, 0.278], ["H", 0.2153, 0.0088, 0.2076], ["H", 0.3678, 0.2082, 0.9082], ["H", 0.7823, 0.1677, 0.853], ["H", 0.2392, 0.8335, 0.9161], ["H", 0.0657, 0.3482, 0.9092]]}, "structure_after_r2scan": {"lattice_angstrom": [[11.424, 0.0, 0.0], [-5.712, 9.894, 0.0], [0.0, 0.0, 24.626]], "sites_fractional": [["W", 0.2236, 0.7285, 0.0575], ["Se", 0.8894, 0.394, 0.9898], ["Se", 0.8887, 0.3918, 0.1248], ["W", 0.3914, 0.0616, 0.057], ["Se", 0.0543, 0.7264, 0.9902], ["Se", 0.0569, 0.7298, 0.1248], ["W", 0.2243, 0.2299, 0.057], ["Se", 0.8881, 0.8938, 0.9891], ["Se", 0.8903, 0.8943, 0.1264], ["W", 0.3897, 0.5615, 0.0579], ["Se", 0.0552, 0.2251, 0.9907], ["Se", 0.0573, 0.2276, 0.1258], ["W", 0.5573, 0.8944, 0.0586], ["Se", 0.2231, 0.5613, 0.9897], ["Se", 0.2226, 0.5614, 0.1257], ["W", 0.5565, 0.395, 0.0572], ["Se", 0.2227, 0.0606, 0.9895], ["Se", 0.2241, 0.0637, 0.1228], ["W", 0.7238, 0.7281, 0.0583], ["Se", 0.3907, 0.3964, 0.9892], ["Se", 0.3901, 0.395, 0.1255], ["W", 0.8892, 0.0594, 0.0582], ["Se", 0.5573, 0.7283, 0.9904], ["Se", 0.5562, 0.7271, 0.1263], ["W", 0.7227, 0.2266, 0.0576], ["Se", 0.3928, 0.8948, 0.9901], ["Se", 0.3896, 0.8947, 0.1257], ["W", 0.8887, 0.5602, 0.058], ["Se", 0.5578, 0.2283, 0.9892], ["Se", 0.5572, 0.2294, 0.1249], ["W", 0.0546, 0.8947, 0.0569], ["Se", 0.7238, 0.562, 0.9897], ["Se", 0.7223, 0.56, 0.126], ["W", 0.0566, 0.3941, 0.0578], ["Se", 0.723, 0.0599, 0.9901], ["Se", 0.7236, 0.0613, 0.1264], ["Lu", 0.468, 0.9732, 0.639], ["Lu", 0.5133, 0.0185, 0.4045], ["O", 0.2388, 0.5267, 0.6726], ["Lu", 0.9057, 0.1125, 0.4583], ["Lu", 0.139, 0.7767, 0.7185], ["O", 0.5377, 0.7211, 0.4792], ["Lu", 0.1861, 0.7791, 0.527], ["Lu", 0.9314, 0.9082, 0.7042], ["O", 0.0496, 0.321, 0.7671], ["Lu", 0.55, 0.3309, 0.4157], ["O", 0.5755, 0.7671, 0.7194], ["Lu", 0.8243, 0.5972, 0.6065], ["Lu", 0.0407, 0.493, 0.6371], ["Lu", 0.9423, 0.8471, 0.4967], ["O", 0.2265, 0.8664, 0.8899], ["Lu", 0.4035, 0.0956, 0.5241], ["O", 0.3376, 0.8311, 0.6969], ["O", 0.9565, 0.7786, 0.7601], ["O", 0.3908, 0.1977, 0.876], ["O", 0.0557, 0.7655, 0.4455], ["O", 0.7387, 0.9685, 0.5749], ["O", 0.7978, 0.7702, 0.4121], ["O", 0.3016, 0.9351, 0.5879], ["Lu", 0.0096, 0.4634, 0.8147], ["Lu", 0.8107, 0.1152, 0.3025], ["O", 0.8311, 0.369, 0.7587], ["O", 0.8246, 0.9342, 0.28], ["O", 0.7897, 0.1117, 0.8267], ["O", 0.3928, 0.3341, 0.7054], ["O", 0.6768, 0.4741, 0.3428], ["O", 0.5624, 0.7055, 0.3112], ["Lu", 0.2255, 0.3687, 0.7234], ["O", 0.6767, 0.4473, 0.6753], ["O", 0.6249, 0.4845, 0.7799], ["O", 0.5269, 0.1857, 0.3545], ["Lu", 0.6264, 0.8017, 0.4028], ["O", 0.3842, 0.918, 0.4794], ["O", 0.6068, 0.9708, 0.3351], ["Lu", 0.3356, 0.0997, 0.3039], ["Lu", 0.4823, 0.3418, 0.6244], ["O", 0.6246, 0.4186, 0.56], ["O", 0.2942, 0.4621, 0.356], ["O", 0.4038, 0.7499, 0.3895], ["O", 0.0014, 0.9727, 0.863], ["Lu", 0.36, 0.6946, 0.7486], ["Lu", 0.5678, 0.9166, 0.5219], ["O", 0.3744, 0.4693, 0.5172], ["Lu", 0.942, 0.9269, 0.3512], ["O", 0.7743, 0.7266, 0.669], ["Lu", 0.182, 0.7121, 0.3934], ["O", 0.0056, 0.0611, 0.6431], ["O", 0.874, 0.0252, 0.7526], ["O", 0.8059, 0.2983, 0.2864], ["O", 0.1738, 0.6102, 0.5718], ["O", 0.0472, 0.3319, 0.8716], ["O", 0.1586, 0.6309, 0.7734], ["Lu", 0.042, 0.8222, 0.8394], ["O", 0.9065, 0.1051, 0.3719], ["O", 0.1282, 0.3508, 0.5682], ["O", 0.6474, 0.0837, 0.7135], ["O", 0.9318, 0.5949, 0.8345], ["O", 0.3452, 0.2092, 0.4527], ["O", 0.4679, 0.1831, 0.7807], ["O", 0.984, 0.7702, 0.3305], ["O", 0.1937, 0.6093, 0.4636], ["O", 0.8702, 0.2428, 0.5103], ["Lu", 0.5962, 0.557, 0.5011], ["Lu", 0.0531, 0.4387, 0.5119], ["O", 0.9631, 0.5606, 0.2349], ["O", 0.1148, 0.3126, 0.4482], ["O", 0.7287, 0.4785, 0.4594], ["Lu", 0.9274, 0.1497, 0.5895], ["O", 0.4737, 0.785, 0.5927], ["Lu", 0.3326, 0.5648, 0.5911], ["Lu", 0.342, 0.5517, 0.4386], ["Lu", 0.0875, 0.7567, 0.2665], ["O", 0.2218, 0.9364, 0.7844], ["Lu", 0.2191, 0.2561, 0.5126], ["Lu", 0.8307, 0.5633, 0.7542], ["O", 0.1618, 0.0896, 0.3435], ["O", 0.7509, 0.7132, 0.5489], ["O", 0.6814, 0.9866, 0.4458], ["O", 0.0156, 0.0017, 0.432], ["Lu", 0.4889, 0.4997, 0.3288], ["Lu", 0.3878, 0.0042, 0.8335], ["O", 0.2092, 0.2032, 0.7811], ["O", 0.9681, 0.6097, 0.6764], ["Lu", 0.6214, 0.2639, 0.7222], ["Lu", 0.201, 0.0067, 0.4236], ["Lu", 0.565, 0.5696, 0.7127], ["Lu", 0.7221, 0.3075, 0.5262], ["Lu", 0.4361, 0.7877, 0.3075], ["O", 0.4627, 0.8734, 0.8083], ["Lu", 0.6598, 0.7771, 0.6123], ["O", 0.312, 0.1978, 0.5768], ["Lu", 0.8674, 0.2109, 0.7259], ["O", 0.0078, 0.0675, 0.5295], ["O", 0.5124, 0.5108, 0.4157], ["Lu", 0.1345, 0.9957, 0.5961], ["Lu", 0.0105, 0.138, 0.8237], ["Lu", 0.0119, 0.4522, 0.2985], ["O", 0.5032, 0.5513, 0.6268], ["O", 0.1367, 0.9466, 0.6807], ["O", 0.4581, 0.1528, 0.6665], ["O", 0.4332, 0.3133, 0.2862], ["O", 0.9177, 0.2832, 0.6493], ["O", 0.5771, 0.1894, 0.4626], ["O", 0.9913, 0.5336, 0.3714], ["O", 0.498, 0.1016, 0.2505], ["Lu", 0.8532, 0.6071, 0.3928], ["Lu", 0.133, 0.2602, 0.3611], ["Lu", 0.6303, 0.3112, 0.2885], ["O", 0.2022, 0.9583, 0.2401], ["O", 0.0073, 0.7797, 0.5695], ["O", 0.5793, 0.1067, 0.5655], ["Lu", 0.2918, 0.1081, 0.7254], ["O", 0.2098, 0.6858, 0.2982], ["Lu", 0.4254, 0.3424, 0.8079], ["O", 0.3027, 0.936, 0.3656], ["O", 0.0327, 0.2818, 0.2942], ["O", 0.9039, 0.4714, 0.5669], ["O", 0.3835, 0.5127, 0.7721], ["Lu", 0.6504, 0.9433, 0.7695], ["O", 0.1794, 0.9777, 0.5085], ["H", 0.8968, 0.5078, 0.208], ["H", 0.4736, 0.0807, 0.2129], ["H", 0.7383, 0.8499, 0.2778], ["H", 0.1897, 0.003, 0.2093], ["H", 0.3176, 0.1703, 0.9014], ["H", 0.7698, 0.1555, 0.8557], ["H", 0.2331, 0.7863, 0.8958], ["H", 0.053, 0.3393, 0.9104]]}, "definitions": "The barrier for holes is the channel's valence edge less the insulator's, and that for electrons is the insulator's conduction edge less the channel's. By our own rule, the glass's valence edge passes over one filled level for every 20 anions, which in oxides usually puts it 0.2 to 0.7 eV under the highest, and with nitrogen can put it further. Its conduction edge passes over up to as many empty levels that are spread over fewer than ten atoms.", "run_times": ["r²SCAN and HSE06 on the channel in our DFT code, 2 runs (3 to 12 atoms): 24 to 45 s each on 16 vCPUs (AMD EPYC, Intel Xeon).", "melt, quench and vibrations of the glass with PET-MAD, 6 runs (100 atoms): 776 to 1,995 s each on 4 vCPUs (AMD EPYC, Intel Xeon).", "r²SCAN relaxation of the glass in our DFT code, 6 runs (100 atoms): 135 to 831 s each on 16 vCPUs (AMD EPYC).", "levels of the glass in our DFT code, once with HSE06 and twice with dielectric-dependent PBE0, 6 runs (100 atoms): 531 to 915 s each on 16 vCPUs (AMD EPYC, Intel Xeon).", "melt and quench of the film with PET-MAD, 16 runs (132 atoms): 751 to 2,851 s each on 4 vCPUs (AMD EPYC, Intel Xeon).", "relaxation of the sheet on the film with PET-MAD and D3, 16 runs (168 atoms): 379 to 707 s each on 4 vCPUs (AMD EPYC).", "r²SCAN+rVV10 relaxation of the stack in our DFT code, 16 runs (168 atoms): 121 to 255 s each on 16 vCPUs (AMD EPYC, Intel Xeon)."]}